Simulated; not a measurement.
{"series": "Crystals of M(tfac)2(CO)2 (tfac is CC(=O)C=C([O-])C(F)(F)F)", "what_changes": "the metal M, or the crystal's form", "about": "These values are gathered from the members' own records, and the series may have further members that aren't given here. A pair of members is compared in the methods that have both. The methods disagree on it if two put it in opposite orders, each by more than any stated margin, and it's otherwise too close to tell if one is within that margin. Signs are counted likewise. A percentage is null where the mean size is within the margin. Agreement between methods doesn't show that they're right.", "quantities": [{"quantity": "the static energy of sublimation, in kJ/mol", "methods_and_checks": ["Plane-wave PAW DFT in VASP 6.6.1, at 520 eV, without spin–orbit coupling. rev-vdW-DF2 relaxed the crystal, with its cell and in its starting symmetry unless a mode at Γ proved clearly unstable, and the free molecule. r²SCAN-D4, r²SCAN+rVV10 and, in all but the dearest crystals, PBE0-D4 are single points on those structures. The compound is taken to stay this crystal and to evaporate whole: melting, other crystal forms, the loss of a ligand and decomposition weren't calculated, so a value doesn't show that it can be sublimed. In a check against measurements, rev-vdW-DF2 met our marks for enthalpies and temperatures, but missed our mark for changes between like compounds. They're mostly halides, carbonyls, cyclopentadienyls and β-diketonates, with no amide or alkoxide. Some vibrations, single points and gases' shapes were redone after its first scores. On 69 measured crystals the enthalpy's mean error was 13% in rev-vdW-DF2, 13% in r²SCAN-D4, 19% in r²SCAN+rVV10 and 11% in PBE0-D4, with biases of +8%, +3%, +17% and +3%. Part of that is the measurements', as two of one compound differ by 13% on average, in the 39 that have several. In rev-vdW-DF2 the change between 92 like pairs was off by 14 kJ/mol (81% of its mean size), with the right sign in 40 of the 53 changes of 10 kJ/mol or more. On 29, the kelvins at which a measured pressure is reached were off by 8%, 12%, 8% and 12%, in that order of methods, and the pressures by a mean 1.0, 1.6, 1.0 and 1.7 powers of ten. For the 16 metal-organics, hypothetical packings included, log10 of the calculated pressure over the measured one averaged +1.2, +1.9, +0.1 and +2.4, and 9 M(acac)3's entropies of sublimation were 12 to 20% too high, which r²SCAN+rVV10's high enthalpies offset. Hypothetical packings were off by 24% in 25 enthalpies and 15% in 6 temperatures, in rev-vdW-DF2. The worst temperature, ZrBr4's, was off by -44%."], "members": [{"member": "Ru(tfac)2(CO)2 in P-1, COD 7204598", "rev-vdW-DF2": 104.9, "r²SCAN-D4": 104.0, "r²SCAN+rVV10": 121.1, "PBE0-D4": 98.0}, {"member": "Os(tfac)2(CO)2 in P-1, hypothetical, packed as its analogue in COD 7204598", "rev-vdW-DF2": 106.2, "r²SCAN-D4": 104.7, "r²SCAN+rVV10": 122.0, "PBE0-D4": 99.5}], "agreement": {"margin": 2.0, "all methods": {"on_each_member's_sign": {"agree": 2, "disagree": 0}, "on_each_pair's_order": {"agree": 0, "disagree": 0, "too_close_to_tell": 1}}, "r²SCAN-D4 against rev-vdW-DF2": {"on_each_member's_sign": {"agree": 2, "disagree": 0}, "on_each_pair's_order": {"agree": 0, "disagree": 0, "too_close_to_tell": 1}, "mean_difference": -1.2, "mean_absolute_difference_as_percent_of_the_mean_size": 1.1, "mean_absolute_difference_in_changes_between_members_as_percent_of_their_mean_size": null}, "r²SCAN+rVV10 against rev-vdW-DF2": {"on_each_member's_sign": {"agree": 2, "disagree": 0}, "on_each_pair's_order": {"agree": 0, "disagree": 0, "too_close_to_tell": 1}, "mean_difference": 16.0, "mean_absolute_difference_as_percent_of_the_mean_size": 15.2, "mean_absolute_difference_in_changes_between_members_as_percent_of_their_mean_size": null}, "PBE0-D4 against rev-vdW-DF2": {"on_each_member's_sign": {"agree": 2, "disagree": 0}, "on_each_pair's_order": {"agree": 0, "disagree": 0, "too_close_to_tell": 1}, "mean_difference": -6.8, "mean_absolute_difference_as_percent_of_the_mean_size": 6.4, "mean_absolute_difference_in_changes_between_members_as_percent_of_their_mean_size": null}}}, {"quantity": "the temperature at which the crystal's vapour pressure is 133 Pa, in K", "methods_and_checks": ["Plane-wave PAW DFT in VASP 6.6.1, at 520 eV, without spin–orbit coupling. rev-vdW-DF2 relaxed the crystal, with its cell and in its starting symmetry unless a mode at Γ proved clearly unstable, and the free molecule. r²SCAN-D4, r²SCAN+rVV10 and, in all but the dearest crystals, PBE0-D4 are single points on those structures. The compound is taken to stay this crystal and to evaporate whole: melting, other crystal forms, the loss of a ligand and decomposition weren't calculated, so a value doesn't show that it can be sublimed. Every method shares rev-vdW-DF2's harmonic vibrations. The crystal has no thermal expansion or disorder, which overstates the entropy of sublimation and the pressure. The gas is ideal, with one conformer and any mirror image. Above its melting point the real pressure is the liquid's, which is lower. In a check against measurements, rev-vdW-DF2 met our marks for enthalpies and temperatures, but missed our mark for changes between like compounds. They're mostly halides, carbonyls, cyclopentadienyls and β-diketonates, with no amide or alkoxide. Some vibrations, single points and gases' shapes were redone after its first scores. On 69 measured crystals the enthalpy's mean error was 13% in rev-vdW-DF2, 13% in r²SCAN-D4, 19% in r²SCAN+rVV10 and 11% in PBE0-D4, with biases of +8%, +3%, +17% and +3%. Part of that is the measurements', as two of one compound differ by 13% on average, in the 39 that have several. In rev-vdW-DF2 the change between 92 like pairs was off by 14 kJ/mol (81% of its mean size), with the right sign in 40 of the 53 changes of 10 kJ/mol or more. On 29, the kelvins at which a measured pressure is reached were off by 8%, 12%, 8% and 12%, in that order of methods, and the pressures by a mean 1.0, 1.6, 1.0 and 1.7 powers of ten. For the 16 metal-organics, hypothetical packings included, log10 of the calculated pressure over the measured one averaged +1.2, +1.9, +0.1 and +2.4, and 9 M(acac)3's entropies of sublimation were 12 to 20% too high, which r²SCAN+rVV10's high enthalpies offset. Hypothetical packings were off by 24% in 25 enthalpies and 15% in 6 temperatures, in rev-vdW-DF2. The worst temperature, ZrBr4's, was off by -44%."], "members": [{"member": "Ru(tfac)2(CO)2 in P-1, COD 7204598", "rev-vdW-DF2": 336.0, "r²SCAN-D4": 333.0, "r²SCAN+rVV10": 391.0, "PBE0-D4": 313.0}, {"member": "Os(tfac)2(CO)2 in P-1, hypothetical, packed as its analogue in COD 7204598", "rev-vdW-DF2": 346.0, "r²SCAN-D4": 341.0, "r²SCAN+rVV10": 401.0, "PBE0-D4": 323.0}], "agreement": {"margin": 5.0, "all methods": {"on_each_member's_sign": {"agree": 2, "disagree": 0}, "on_each_pair's_order": {"agree": 1, "disagree": 0}}, "r²SCAN-D4 against rev-vdW-DF2": {"on_each_member's_sign": {"agree": 2, "disagree": 0}, "on_each_pair's_order": {"agree": 1, "disagree": 0}, "mean_difference": -4.0, "mean_absolute_difference_as_percent_of_the_mean_size": 1.2, "mean_absolute_difference_in_changes_between_members_as_percent_of_their_mean_size": 20.0}, "r²SCAN+rVV10 against rev-vdW-DF2": {"on_each_member's_sign": {"agree": 2, "disagree": 0}, "on_each_pair's_order": {"agree": 1, "disagree": 0}, "mean_difference": 55.0, "mean_absolute_difference_as_percent_of_the_mean_size": 16.1, "mean_absolute_difference_in_changes_between_members_as_percent_of_their_mean_size": 0.0}, "PBE0-D4 against rev-vdW-DF2": {"on_each_member's_sign": {"agree": 2, "disagree": 0}, "on_each_pair's_order": {"agree": 1, "disagree": 0}, "mean_difference": -23.0, "mean_absolute_difference_as_percent_of_the_mean_size": 6.7, "mean_absolute_difference_in_changes_between_members_as_percent_of_their_mean_size": 0.0}}}]}